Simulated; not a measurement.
{"material": "amorphous In₂Ti₂O₇ on Ge₇Sn", "family": "amorphous insulators on silicon, germanium and other cubic channels", "design": {"channel": "Ge7Sn", "host": "In", "guest": "Ti", "share": 0.5, "nitrogen": 0}, "what": "one cell of amorphous In₂Ti₂O₇", "formula": "In20Ti20O70", "method": "Quenched from the melt with the learned potential PET-MAD, which also gave the vibrations, and relaxed with its cell in r²SCAN (our DFT code). The gap with vibrations is from one snapshot, so its difference from the gap at rest is noisy. A gap is at Γ. It passes over one filled level for every 20 anions, and up to as many empty ones that are spread over fewer than ten atoms. The optical permittivity is from r²SCAN in VASP.", "check_against_measurements": {"summary": "This method failed its check, against internal photoemission from one group on 12 channels and photoemission from seven groups on silicon. Between channels, a change in the insulator's conduction edge over the channel's valence edge was 0.68 eV off (root mean square), where 0.5 was allowed and predicting no change gives 0.70. A change of insulator was 0.69 eV off for electrons, against 0.64, and 0.87 for holes, against 0.92. Without silica, both were about twice as far off as predicting no change. Against internal photoemission, the conduction edges of insulators other than silica lay 0.5 eV too low on silicon, on average, and 0.5 eV too high on germanium. Barriers for holes were 0.7 eV too high on average, and Al₂O₃'s and HfO₂'s on silicon 0.9 to 2.3 eV too high. Nine of the alloy channels weren't compared, SiGe among them. The channel's gap, which the barrier for electrons subtracts, is unchecked, as are the density, the permittivity and the bonds.", "properties": {}}, "caveats": ["By our own rule, a cell is partly crystallised if its cations' strongest Bragg peak is over half a perfect crystal's. Glassy ones have 0.15 to 0.4 of it, and some lie between.", "The hybrid's gaps of these glasses can miss those of real films by about 2 eV either way. Silica's is 9.9 eV against a measured 8.9 (Afanas'ev and Stesmans, 2000)."], "quench_ps": 15.3, "partly_crystallised": false, "density_g_cm3": 5.118, "optical_permittivity_zz": 4.608, "gap_ev": {"r2scan": 3.068, "hse06": 4.125, "dielectric_dependent_pbe0": 4.563, "dielectric_dependent_pbe0_with_vibrations": 4.554}, "cations": {"In": {"anions_around": 5.45, "median_bond_angstrom": 2.141}, "Ti": {"anions_around": 5.4, "median_bond_angstrom": 1.915}}, "largest_force_left_ev_angstrom": 0.044, "structure_from_learned_potential": {"lattice_angstrom": [[11.238, 0.0, 0.0], [0.0, 11.238, 0.0], [0.0, 0.0, 11.238]], "sites_fractional": [["O", 0.2155, 0.9241, 0.69], ["O", 0.1148, 0.242, 0.2471], ["O", 0.2308, 0.8838, 0.0184], ["O", 0.4027, 0.2119, 0.3197], ["O", 0.3688, 0.8979, 0.3746], ["In", 0.6371, 0.123, 0.6156], ["O", 0.1208, 0.2757, 0.7773], ["O", 0.37, 0.6209, 0.3507], ["O", 0.5304, 0.5835, 0.1842], ["Ti", 0.7351, 0.1055, 0.1985], ["O", 0.8649, 0.1977, 0.1328], ["In", 0.6922, 0.628, 0.4216], ["O", 0.9478, 0.1223, 0.3773], ["O", 0.8887, 0.9312, 0.8979], ["In", 0.4441, 0.2101, 0.1113], ["O", 0.8235, 0.167, 0.5991], ["In", 0.1865, 0.6308, 0.3561], ["Ti", 0.5572, 0.2313, 0.3717], ["In", 0.1453, 0.7168, 0.0491], ["Ti", 0.1308, 0.4007, 0.1668], ["In", 0.2377, 0.1942, 0.385], ["O", 0.8716, 0.8513, 0.6735], ["O", 0.5437, 0.58, 0.533], ["In", 0.177, 0.4337, 0.9], ["O", 0.1573, 0.0169, 0.3057], ["O", 0.2364, 0.4561, 0.2757], ["O", 0.5889, 0.769, 0.3791], ["O", 0.1617, 0.5327, 0.055], ["O", 0.9857, 0.3878, 0.6391], ["O", 0.0426, 0.8682, 0.4852], ["O", 0.0368, 0.0966, 0.6411], ["In", 0.2987, 0.9088, 0.1958], ["O", 0.3652, 0.4287, 0.885], ["O", 0.0359, 0.5523, 0.4142], ["O", 0.7119, 0.2559, 0.2939], ["O", 0.5694, 0.2812, 0.5345], ["Ti", 0.9403, 0.4978, 0.5262], ["Ti", 0.4183, 0.491, 0.2673], ["Ti", 0.4857, 0.4289, 0.5511], ["O", 0.834, 0.658, 0.8631], ["Ti", 0.5197, 0.8051, 0.741], ["O", 0.7322, 0.9599, 0.2689], ["O", 0.2639, 0.0866, 0.5375], ["O", 0.7872, 0.5447, 0.567], ["O", 0.57, 0.1169, 0.2072], ["Ti", 0.1988, 0.3599, 0.6375], ["O", 0.3718, 0.1926, 0.9333], ["In", 0.6973, 0.5258, 0.7377], ["Ti", 0.9525, 0.2172, 0.5054], ["O", 0.5849, 0.0805, 0.4436], ["O", 0.9698, 0.7113, 0.1071], ["O", 0.4081, 0.6673, 0.9807], ["O", 0.5226, 0.4256, 0.7175], ["Ti", 0.2634, 0.896, 0.8567], ["In", 0.219, 0.9157, 0.4858], ["O", 0.5524, 0.1678, 0.7778], ["Ti", 0.9504, 0.3317, 0.7953], ["Ti", 0.4404, 0.5728, 0.8603], ["In", 0.8629, 0.5827, 0.0359], ["O", 0.8438, 0.7458, 0.4], ["O", 0.9018, 0.1766, 0.8731], ["O", 0.3002, 0.0907, 0.1252], ["Ti", 0.1905, 0.0975, 0.6889], ["Ti", 0.7773, 0.7952, 0.8127], ["O", 0.6652, 0.7177, 0.7114], ["Ti", 0.2134, 0.1444, 0.0007], ["O", 0.2011, 0.0557, 0.8569], ["O", 0.7621, 0.5063, 0.3047], ["O", 0.513, 0.4087, 0.3713], ["Ti", 0.8334, 0.3788, 0.262], ["In", 0.437, 0.7356, 0.4793], ["O", 0.4905, 0.8684, 0.6047], ["O", 0.1905, 0.5019, 0.724], ["In", 0.1729, 0.6813, 0.6832], ["O", 0.1801, 0.7448, 0.8525], ["O", 0.9753, 0.4346, 0.1891], ["O", 0.8987, 0.3531, 0.4249], ["In", 0.5826, 0.456, 0.063], ["In", 0.7622, 0.2721, 0.9666], ["Ti", 0.0355, 0.0953, 0.2359], ["In", 0.5575, 0.7426, 0.0742], ["In", 0.5512, 0.9397, 0.3222], ["In", 0.5912, 0.0201, 0.8927], ["O", 0.3241, 0.4191, 0.5442], ["O", 0.1244, 0.2755, 0.5104], ["O", 0.5799, 0.2862, 0.9842], ["O", 0.4279, 0.9182, 0.8442], ["In", 0.8832, 0.0344, 0.7277], ["O", 0.9834, 0.4392, 0.9044], ["O", 0.7341, 0.7076, 0.115], ["Ti", 0.9319, 0.7778, 0.5381], ["O", 0.1894, 0.7595, 0.2264], ["O", 0.768, 0.4266, 0.0789], ["O", 0.3191, 0.247, 0.7012], ["O", 0.6966, 0.9899, 0.7375], ["In", 0.8471, 0.8088, 0.2205], ["O", 0.42, 0.3875, 0.1347], ["O", 0.1778, 0.301, 0.0331], ["O", 0.4125, 0.6809, 0.736], ["O", 0.0642, 0.0908, 0.0534], ["Ti", 0.4371, 0.2816, 0.8123], ["O", 0.7224, 0.0749, 0.0204], ["O", 0.0, 0.6489, 0.616], ["Ti", 0.9082, 0.0464, 0.0091], ["O", 0.5997, 0.5562, 0.9034], ["O", 0.9204, 0.975, 0.1598], ["O", 0.4818, 0.8897, 0.1506], ["O", 0.7849, 0.3707, 0.7983], ["O", 0.6345, 0.8338, 0.9044], ["O", 0.2474, 0.7267, 0.5216]]}, "structure_after_r2scan": {"lattice_angstrom": [[11.461, -0.17, -0.098], [-0.17, 11.175, 0.169], [-0.098, 0.169, 11.085]], "sites_fractional": [["O", 0.2226, 0.9253, 0.6807], ["O", 0.1314, 0.2285, 0.2572], ["O", 0.2297, 0.88, 0.0158], ["O", 0.4088, 0.2178, 0.3217], ["O", 0.3745, 0.896, 0.3718], ["In", 0.6359, 0.1131, 0.6164], ["O", 0.112, 0.3004, 0.7874], ["O", 0.3766, 0.6116, 0.3581], ["O", 0.5454, 0.5869, 0.1917], ["Ti", 0.7269, 0.1076, 0.1937], ["O", 0.8581, 0.194, 0.1236], ["In", 0.6862, 0.6247, 0.4134], ["O", 0.9633, 0.1129, 0.386], ["O", 0.8808, 0.9387, 0.9055], ["In", 0.4342, 0.2151, 0.1178], ["O", 0.8222, 0.1599, 0.5947], ["In", 0.1957, 0.6176, 0.3597], ["Ti", 0.5632, 0.2319, 0.3685], ["In", 0.1422, 0.712, 0.0483], ["Ti", 0.1363, 0.3871, 0.1704], ["In", 0.2542, 0.2573, 0.4029], ["O", 0.8672, 0.861, 0.6758], ["O", 0.5452, 0.5757, 0.5407], ["In", 0.1762, 0.4451, 0.9031], ["O", 0.149, 0.9782, 0.2939], ["O", 0.2456, 0.4343, 0.2893], ["O", 0.5872, 0.7692, 0.3871], ["O", 0.1698, 0.5284, 0.0669], ["O", 0.957, 0.3909, 0.6408], ["O", 0.0476, 0.8663, 0.5017], ["O", 0.0374, 0.1014, 0.6487], ["In", 0.3039, 0.9007, 0.1917], ["O", 0.3574, 0.4254, 0.8742], ["O", 0.0481, 0.5415, 0.4248], ["O", 0.7134, 0.2611, 0.286], ["O", 0.5744, 0.2748, 0.5345], ["Ti", 0.9271, 0.4946, 0.5146], ["Ti", 0.4299, 0.4925, 0.2688], ["Ti", 0.4922, 0.4199, 0.5531], ["O", 0.8218, 0.6617, 0.8525], ["Ti", 0.5185, 0.81, 0.7408], ["O", 0.7276, 0.9578, 0.2565], ["O", 0.2504, 0.0976, 0.5188], ["O", 0.7784, 0.5441, 0.5629], ["O", 0.5655, 0.1215, 0.2047], ["Ti", 0.2028, 0.3608, 0.6533], ["O", 0.3715, 0.1864, 0.9392], ["In", 0.6969, 0.5373, 0.7344], ["Ti", 0.956, 0.2099, 0.511], ["O", 0.5933, 0.079, 0.4385], ["O", 0.9712, 0.7069, 0.104], ["O", 0.4113, 0.6585, 0.9827], ["O", 0.5206, 0.4112, 0.7197], ["Ti", 0.2618, 0.8951, 0.8537], ["In", 0.2214, 0.9195, 0.4706], ["O", 0.541, 0.1593, 0.7736], ["Ti", 0.9437, 0.3483, 0.8013], ["Ti", 0.4378, 0.571, 0.8583], ["In", 0.8646, 0.583, 0.0219], ["O", 0.8425, 0.7497, 0.3974], ["O", 0.897, 0.1883, 0.8731], ["O", 0.295, 0.0855, 0.1283], ["Ti", 0.1946, 0.0916, 0.677], ["Ti", 0.7691, 0.8064, 0.8099], ["O", 0.6604, 0.7311, 0.7046], ["Ti", 0.2127, 0.1401, 0.999], ["O", 0.1989, 0.0528, 0.8529], ["O", 0.7901, 0.5158, 0.3125], ["O", 0.5296, 0.4126, 0.3706], ["Ti", 0.8384, 0.381, 0.2609], ["In", 0.4375, 0.7333, 0.4887], ["O", 0.489, 0.8804, 0.6031], ["O", 0.1941, 0.5123, 0.713], ["In", 0.154, 0.6894, 0.6715], ["O", 0.1766, 0.7423, 0.8465], ["O", 0.9839, 0.4157, 0.1915], ["O", 0.9004, 0.3436, 0.423], ["In", 0.5885, 0.4608, 0.0634], ["In", 0.751, 0.2722, 0.9644], ["Ti", 0.0468, 0.0814, 0.2454], ["In", 0.561, 0.7445, 0.0724], ["In", 0.5521, 0.9382, 0.3193], ["In", 0.5803, 0.0171, 0.8997], ["O", 0.3332, 0.3943, 0.5356], ["O", 0.1193, 0.2909, 0.5287], ["O", 0.5711, 0.294, 0.9767], ["O", 0.4229, 0.9149, 0.8447], ["In", 0.8828, 0.0423, 0.7359], ["O", 0.9845, 0.4631, 0.9069], ["O", 0.7372, 0.707, 0.104], ["Ti", 0.9243, 0.785, 0.5404], ["O", 0.2039, 0.7421, 0.2225], ["O", 0.7687, 0.4274, 0.0819], ["O", 0.308, 0.2354, 0.7113], ["O", 0.6943, 0.9894, 0.7472], ["In", 0.8493, 0.8043, 0.2133], ["O", 0.4239, 0.3966, 0.1316], ["O", 0.1855, 0.2991, 0.0353], ["O", 0.4174, 0.6807, 0.7299], ["O", 0.063, 0.0958, 0.054], ["Ti", 0.4397, 0.2764, 0.8161], ["O", 0.7111, 0.0788, 0.0175], ["O", 0.9826, 0.6494, 0.614], ["Ti", 0.9085, 0.0553, 0.0167], ["O", 0.5955, 0.5575, 0.8966], ["O", 0.9247, 0.9719, 0.1636], ["O", 0.4839, 0.8896, 0.1431], ["O", 0.782, 0.3846, 0.8083], ["O", 0.6258, 0.8318, 0.9037], ["O", 0.2487, 0.7278, 0.5168]]}, "run_times": ["r²SCAN and HSE06 on the channel's crystal in our DFT code (8 atoms): 55 s on 16 vCPUs (Intel Xeon).", "melt, quench and vibrations of the glass with PET-MAD, 6 runs (110 atoms): 2,303 to 4,123 s each on 4 vCPUs (AMD EPYC).", "r²SCAN relaxation of the glass in our DFT code, 6 runs (110 atoms): 194 to 642 s each on 16 vCPUs (AMD EPYC).", "levels of the glass in our DFT code, once with HSE06 and twice with dielectric-dependent PBE0, 6 runs (110 atoms): 297 to 494 s each on 16 vCPUs (AMD EPYC).", "melt and quench of the insulator on the channel with PET-MAD, 10 runs (247 atoms): 1,132 to 3,773 s each on 16 vCPUs (AMD EPYC).", "r²SCAN relaxation of the stack in our DFT code, 10 runs (247 atoms): 368 to 1,317 s each on 16 vCPUs (AMD EPYC, Intel Xeon)."]}